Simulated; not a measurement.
{"material": "Au₃Cu on CdS(000-1)", "family": "metallic compounds on III–V and II–VI semiconductors", "design": {"semiconductor": "CdS", "face": "(000-1)", "contact": "Au3Cu"}, "name": "Au₃Cu on CdS(000-1)", "semiconductor": "CdS", "semiconductor_face": "(000-1)", "contact": "Au3Cu", "contact_structure": "relaxed from COD 1510492", "contact_space_group": "Pm-3m", "spin": "none, so any magnetic order is left out", "terminating_element": null, "segregated_element": null, "method": "Periodic cells of alternating semiconductor and contact, each with two interfaces and its own orientation of the contact, which takes the strain. The learned potential PET-MAD chose each cell's endings and arrangement. Our DFT code then relaxed all but the semiconductor's middle in r²SCAN (PAW, 480 eV). A barrier joins r²SCAN's Fermi level to the bulk's HSE06 band edges through the electrostatic potential in that middle, with spin–orbit coupling in the valence edge. It is the named face's, and the interface energy is the mean of that face's and the opposite one's. The interface energy is against the bulk semiconductor and the strained contact, whose strain energy is the learned potential's, at the chemical potentials given, which are in the middle of any range that is left free, and against the pure element for any added atoms. That with no reservoir has each cell at the potentials that favour it least, of those that the two crystals allow. A relaxation has settled once its forces are under 0.12 eV/Å and the next step promises under 0.03 eV, or once they are under 0.35 eV/Å and two steps have gained under 0.03 eV.", "check_against_measurements": {"summary": "This method failed its comparison with measurements on such contacts. Against 47 published barriers of cleanly laid contacts on III–V crystals, nearly all pure metals and two on an antimony-covered face, it was 0.30 eV off (root mean square), and 0.19 eV too low on average. The difference between two contacts on one crystal was 0.22 eV off, which is worse than the 0.17 eV of predicting none, though the difference between two semiconductors under one metal did beat that. These compounds, the ordered alloys and interface energies are unchecked. So these values are this method's, and aren't known to be a real contact's.", "properties": {}}, "notes": ["with one cell, the barrier is that of the arrangement found, and another search could give a different one", "on this polar face the barrier is rough, as the potential's slope in the semiconductor's middle is followed in a straight line to the face", "every interface is clean and at 0 K; the search lets the outer 3 to 4 Å of each crystal mix, which for a reactive metal can take up most or all of the contact, as that may be only 11 Å thick", "the search is short and can miss the lowest arrangement, and the barriers have no image lowering or band bending", "the k-mesh is shifted to leave out the zone's centre, so states at a band's very edge aren't sampled; a negative barrier means that the Fermi level lies in the band, and its size is rough", "VASP supplied the band edges' small steps from the k-mesh to the true extrema, and the spin–orbit shift", "the search could add or remove outer atoms, so the element that meets the contact needn't be the one that usually ends this face", "the comparison with measurements above has no II–VI crystal; in a separate one, electron barriers on ZnS, ZnTe and CdTe were nearly 0.4 eV too low"], "electron_barrier_eV": 0.45, "hole_barrier_eV": 1.72, "hse06_band_gap_eV": 2.16, "interface_energy_J_per_m2": 0.63, "interface_energy_with_no_reservoir_J_per_m2": 0.76, "values_are": "means over the cells", "cells_without_a_result": 0, "barrier_standard_error_eV": 0.14, "barrier_standard_error_is": "from the 0.14 eV by which such a contact's cells usually scatter", "chemical_potentials_against_the_elements_eV": {"Cd": -0.81, "S": -0.81, "Au": -0.01, "Cu": -0.05}, "cells": [{"contact_face": "(111)", "contact_strains_percent": [-2.7, -2.7], "area_angstrom2": 105.4, "formula": "Au67Cd58Cu19S56", "electron_barrier_eV": 0.45, "hole_barrier_eV": 1.72, "interface_energy_J_per_m2": 0.63, "rough_electron_barrier_at_the_opposite_face_eV": 0.84, "k_mesh": [4, 4, 1], "largest_force_eV_per_angstrom": 0.032, "relaxation_settled": true, "thickest_mixed_layer_angstrom": 0.1, "contact_atoms": 86, "contact_atoms_over_3.6_angstrom_from_the_semiconductors": 57, "structure_from_the_learned_potential": {"lattice_angstrom": [[8.341, 7.223, 0.0], [-10.426, 3.612, 0.0], [0.437, 0.32, 41.322]], "species": ["Cu", "Au", "Au", "Au", "Au", "Au", "Cu", "Au", "Au", "Cu", "Au", "Au", "Au", "Au", "Au", "Cu", "Cu", "Cu", "Au", "Au", "Au", "Au", "Au", "Au", "Au", "Au", "Au", "Au", "Au", "Au", "Au", "Cd", "Cd", "Cd", "Cd", "Cd", "Cd", "Cd", "Cd", "S", "S", "S", "S", "S", "S", "S", "Cd", "Cd", "Cd", "Cd", "Cd", "Cd", "Cd", "S", "S", "S", "S", "S", "S", "S", "Cd", "Cd", "Cd", "Cd", "Cd", "Cd", "Cd", "S", "S", "S", "S", "S", "S", "S", "Cd", "Cd", "Cd", "Cd", "Cd", "Cd", "Cd", "S", "S", "S", "S", "S", "S", "S", "Cd", "Cd", "Cd", "Cd", "Cd", "Cd", "Cd", "S", "S", "S", "S", "S", "S", "S", "Cd", "Cd", "Cd", "Cd", "Cd", "Cd", "Cd", "S", "S", "S", "S", "S", "S", "S", "Cd", "Cd", "Cd", "Cd", "Cd", "Cd", "Cd", "S", "S", "S", "S", "S", "S", "S", "Cd", "Cd", "Cd", "Cd", "Cd", "Cd", "Cd", "S", "S", "S", "S", "S", "S", "S", "Au", "Cu", "Cd", "Au", "Au", "Au", "Au", "Au", "Au", "Au", "Au", "Au", "Au", "Au", "Au", "Au", "Au", "Cu", "Au", "Au", "Cu", "Au", "Cu", "Cu", "Au", "Au", "Au", "Au", "Au", "Au", "Au", "Au", "Cu", "Cu", "Cu", "Cu", "Au", "Au", "Au", "Au", "Au", "Au", "Au", "Au", "Au", "Au", "Au", "Au", "Cu", "Cu", "Cu", "Cu", "Au", "Au", "Au", "Au"], "cartesian_positions_angstrom": [[2.779, 7.87, -17.382], [-6.094, 3.359, -17.379], [-8.702, 4.235, -17.37], [-3.993, 5.169, -17.386], [-0.882, 1.552, -17.389], [0.158, 8.771, -17.388], [-6.609, 6.07, -17.36], [3.289, 5.168, -17.382], [5.38, 6.976, -17.386], [-1.388, 4.257, -17.391], [-1.914, 6.952, -17.405], [1.226, 3.357, -17.375], [-3.475, 2.449, -17.37], [0.701, 6.063, -17.405], [-4.513, 7.865, -17.373], [-2.444, 9.676, -17.383], [4.881, 5.469, -15.119], [-4.503, 3.669, -15.103], [1.799, 9.083, -14.961], [-7.06, 4.556, -14.894], [-2.981, 8.178, -14.921], [0.186, 4.573, -14.948], [-1.936, 2.762, -14.871], [6.902, 7.216, -14.873], [-2.463, 5.414, -14.87], [2.866, 3.688, -14.865], [-0.866, 9.967, -14.816], [-5.026, 6.352, -14.828], [2.363, 6.366, -14.816], [4.352, 8.207, -14.806], [0.704, 1.857, -14.732], [-0.322, 7.255, -14.555], [4.14, 4.771, -12.5], [-4.147, 4.877, -12.474], [-2.114, 1.232, -12.334], [-8.305, 4.794, -12.29], [2.205, 8.373, -12.28], [-2.144, 8.548, -12.226], [-0.019, 4.754, -12.15], [-0.008, 7.251, -11.483], [-6.184, 3.597, -11.487], [-4.198, 7.254, -11.454], [4.225, 7.127, -11.42], [-2.155, 3.622, -11.408], [2.109, 3.6, -11.399], [-0.006, 0.085, -11.375], [-6.234, 3.612, -8.922], [0.0, 7.235, -8.891], [-4.18, 7.23, -8.898], [4.174, 7.209, -8.864], [-2.105, 3.623, -8.85], [2.094, 3.607, -8.846], [0.002, 0.013, -8.822], [2.085, 8.431, -8.07], [-0.001, 4.828, -8.064], [-2.087, 8.422, -8.061], [-8.314, 4.805, -8.05], [-4.184, 4.834, -8.048], [-2.096, 1.213, -8.042], [4.174, 4.812, -8.037], [-8.341, 4.816, -5.5], [4.17, 4.816, -5.5], [-4.17, 4.816, -5.5], [-2.085, 8.427, -5.5], [-2.085, 1.204, -5.5], [0.0, 4.816, -5.5], [2.085, 8.427, -5.5], [-6.256, 3.612, -4.666], [-4.17, 7.223, -4.666], [-2.085, 3.612, -4.666], [0.0, 7.223, -4.666], [0.0, 0.0, -4.666], [2.085, 3.612, -4.666], [4.17, 7.223, -4.666], [-6.256, 3.612, -2.112], [-4.17, 7.223, -2.112], [-2.085, 3.612, -2.112], [0.0, 7.223, -2.112], [0.0, 0.0, -2.112], [2.085, 3.612, -2.112], [4.17, 7.223, -2.112], [-8.341, 4.816, -1.277], [4.17, 4.816, -1.277], [-4.17, 4.816, -1.277], [-2.085, 8.427, -1.277], [-2.085, 1.204, -1.277], [0.0, 4.816, -1.277], [2.085, 8.427, -1.277], [-8.341, 4.816, 1.277], [4.17, 4.816, 1.277], [-4.17, 4.816, 1.277], [-2.085, 8.427, 1.277], [-2.085, 1.204, 1.277], [0.0, 4.816, 1.277], [2.085, 8.427, 1.277], [-6.256, 3.612, 2.112], [-4.17, 7.223, 2.112], [-2.085, 3.612, 2.112], [0.0, 7.223, 2.112], [0.0, 0.0, 2.112], [2.085, 3.612, 2.112], [4.17, 7.223, 2.112], [-6.256, 3.612, 4.666], [-4.17, 7.223, 4.666], [-2.085, 3.612, 4.666], [0.0, 7.223, 4.666], [0.0, 0.0, 4.666], [2.085, 3.612, 4.666], [4.17, 7.223, 4.666], [-8.341, 4.816, 5.5], [4.17, 4.816, 5.5], [-4.17, 4.816, 5.5], [-2.085, 8.427, 5.5], [-2.085, 1.204, 5.5], [0.0, 4.816, 5.5], [2.085, 8.427, 5.5], [-8.336, 4.867, 8.037], [2.081, 8.408, 8.044], [-2.108, 1.209, 8.046], [-4.169, 4.773, 8.043], [4.122, 4.836, 8.048], [-2.038, 8.432, 8.047], [-0.007, 4.822, 8.055], [-4.175, 7.224, 8.719], [-6.283, 3.603, 8.848], [0.01, 0.024, 8.829], [-2.082, 3.608, 8.909], [4.164, 7.229, 8.922], [0.015, 7.219, 8.936], [2.065, 3.627, 8.958], [-4.218, 7.195, 11.221], [-6.306, 3.539, 11.377], [8.292, 7.243, 11.347], [-2.122, 3.616, 11.471], [4.156, 7.226, 11.485], [0.029, 7.205, 11.507], [2.043, 3.602, 11.531], [-4.242, 4.831, 12.124], [-2.145, 8.412, 12.066], [4.198, 4.782, 12.21], [-2.089, 1.203, 12.27], [-0.048, 4.807, 12.335], [-8.355, 4.77, 12.356], [2.099, 8.422, 12.359], [-4.765, 4.737, 14.432], [-1.697, 1.08, 14.405], [-2.748, 8.815, 14.436], [4.836, 4.299, 14.466], [-7.467, 5.82, 14.518], [-9.582, 3.928, 14.58], [-0.205, 5.509, 14.584], [2.551, 9.137, 14.6], [-3.188, 2.719, 15.894], [0.407, 9.239, 16.493], [1.544, 3.848, 16.42], [-1.479, 7.212, 16.474], [1.193, 6.616, 16.652], [-0.554, 2.022, 16.523], [5.775, 7.318, 16.626], [3.719, 5.549, 16.695], [-5.716, 3.674, 16.771], [-6.169, 6.423, 16.697], [-3.537, 5.357, 16.805], [-4.102, 8.162, 16.735], [-2.083, 10.088, 16.782], [-8.352, 4.793, 16.958], [3.266, 8.245, 16.898], [-1.026, 4.577, 16.828], [-1.512, 3.108, 19.013], [-6.666, 4.886, 19.184], [2.695, 6.69, 19.119], [-2.515, 8.522, 19.017], [0.607, 4.885, 19.035], [-4.614, 6.722, 19.14], [-3.56, 1.32, 19.101], [-8.784, 3.081, 19.123], [-4.094, 3.991, 19.185], [1.089, 2.216, 19.219], [0.081, 7.614, 19.081], [5.299, 5.816, 19.107], [-2.0, 5.83, 19.124], [3.185, 3.97, 19.081], [-6.196, 2.176, 19.118], [-0.969, 0.414, 19.095], [-4.604, 2.473, 21.54], [0.596, 0.661, 21.54], [-0.428, 6.082, 21.482], [4.774, 4.283, 21.532], [-2.511, 4.268, 21.512], [2.692, 2.48, 21.552], [1.648, 7.9, 21.517], [6.858, 6.077, 21.497], [-7.221, 3.382, 21.55], [-1.998, 1.576, 21.516], [-3.042, 6.993, 21.526], [2.17, 5.184, 21.492], [-5.121, 5.191, 21.559], [0.088, 3.384, 21.514], [-0.97, 8.783, 21.488], [4.251, 6.986, 21.527]]}, "structure_relaxed_in_r2scan": {"lattice_angstrom": [[8.341, 7.223, 0.0], [-10.426, 3.612, 0.0], [0.354, 0.308, 41.29]], "species": ["Cu", "Au", "Au", "Au", "Au", "Au", "Cu", "Au", "Au", "Cu", "Au", "Au", "Au", "Au", "Au", "Cu", "Cu", "Cu", "Au", "Au", "Au", "Au", "Au", "Au", "Au", "Au", "Au", "Au", "Au", "Au", "Au", "Cd", "Cd", "Cd", "Cd", "Cd", "Cd", "Cd", "Cd", "S", "S", "S", "S", "S", "S", "S", "Cd", "Cd", "Cd", "Cd", "Cd", "Cd", "Cd", "S", "S", "S", "S", "S", "S", "S", "Cd", "Cd", "Cd", "Cd", "Cd", "Cd", "Cd", "S", "S", "S", "S", "S", "S", "S", "Cd", "Cd", "Cd", "Cd", "Cd", "Cd", "Cd", "S", "S", "S", "S", "S", "S", "S", "Cd", "Cd", "Cd", "Cd", "Cd", "Cd", "Cd", "S", "S", "S", "S", "S", "S", "S", "Cd", "Cd", "Cd", "Cd", "Cd", "Cd", "Cd", "S", "S", "S", "S", "S", "S", "S", "Cd", "Cd", "Cd", "Cd", "Cd", "Cd", "Cd", "S", "S", "S", "S", "S", "S", "S", "Cd", "Cd", "Cd", "Cd", "Cd", "Cd", "Cd", "S", "S", "S", "S", "S", "S", "S", "Au", "Cu", "Cd", "Au", "Au", "Au", "Au", "Au", "Au", "Au", "Au", "Au", "Au", "Au", "Au", "Au", "Au", "Cu", "Au", "Au", "Cu", "Au", "Cu", "Cu", "Au", "Au", "Au", "Au", "Au", "Au", "Au", "Au", "Cu", "Cu", "Cu", "Cu", "Au", "Au", "Au", "Au", "Au", "Au", "Au", "Au", "Au", "Au", "Au", "Au", "Cu", "Cu", "Cu", "Cu", "Au", "Au", "Au", "Au"], "cartesian_positions_angstrom": [[2.789, 7.876, -17.404], [-6.096, 3.365, -17.397], [-8.705, 4.248, -17.363], [-3.987, 5.175, -17.371], [-0.879, 1.557, -17.412], [0.151, 8.78, -17.388], [-6.614, 6.073, -17.36], [3.288, 5.173, -17.376], [5.379, 6.982, -17.38], [-1.381, 4.258, -17.404], [-1.913, 6.954, -17.421], [1.225, 3.366, -17.39], [-3.474, 2.455, -17.378], [0.708, 6.077, -17.411], [-4.512, 7.869, -17.363], [-2.44, 9.686, -17.374], [4.877, 5.458, -15.123], [-4.515, 3.673, -15.116], [1.788, 9.074, -15.009], [-7.069, 4.561, -14.918], [-2.977, 8.178, -14.936], [0.173, 4.584, -14.985], [-1.937, 2.766, -14.899], [6.896, 7.22, -14.89], [-2.467, 5.423, -14.874], [2.849, 3.689, -14.861], [-0.875, 9.967, -14.823], [-5.036, 6.356, -14.82], [2.35, 6.364, -14.792], [4.346, 8.209, -14.798], [0.695, 1.86, -14.727], [-0.32, 7.258, -14.519], [4.128, 4.786, -12.5], [-4.151, 4.886, -12.48], [-2.119, 1.239, -12.38], [-8.313, 4.791, -12.327], [2.214, 8.375, -12.327], [-2.168, 8.582, -12.25], [-0.025, 4.743, -12.195], [-0.018, 7.258, -11.496], [-6.192, 3.598, -11.484], [-4.204, 7.265, -11.44], [4.225, 7.138, -11.4], [-2.162, 3.625, -11.401], [2.1, 3.598, -11.392], [-0.016, 0.104, -11.355], [-6.236, 3.613, -8.932], [-0.004, 7.237, -8.906], [-4.185, 7.232, -8.901], [4.17, 7.211, -8.863], [-2.109, 3.625, -8.859], [2.09, 3.609, -8.854], [-0.001, 0.018, -8.82], [2.08, 8.433, -8.062], [-0.005, 4.83, -8.058], [-2.089, 8.424, -8.054], [-8.314, 4.808, -8.041], [-4.186, 4.834, -8.04], [-2.099, 1.217, -8.03], [4.17, 4.813, -8.027], [-8.341, 4.816, -5.5], [4.17, 4.816, -5.5], [-4.17, 4.816, -5.5], [-2.085, 8.427, -5.5], [-2.085, 1.204, -5.5], [0.0, 4.816, -5.5], [2.085, 8.427, -5.5], [-6.256, 3.612, -4.666], [-4.17, 7.223, -4.666], [-2.085, 3.612, -4.666], [0.0, 7.223, -4.666], [0.0, 0.0, -4.666], [2.085, 3.612, -4.666], [4.17, 7.223, -4.666], [-6.256, 3.612, -2.112], [-4.17, 7.223, -2.112], [-2.085, 3.612, -2.112], [0.0, 7.223, -2.112], [0.0, 0.0, -2.112], [2.085, 3.612, -2.112], [4.17, 7.223, -2.112], [-8.341, 4.816, -1.277], [4.17, 4.816, -1.277], [-4.17, 4.816, -1.277], [-2.085, 8.427, -1.277], [-2.085, 1.204, -1.277], [0.0, 4.816, -1.277], [2.085, 8.427, -1.277], [-8.341, 4.816, 1.277], [4.17, 4.816, 1.277], [-4.17, 4.816, 1.277], [-2.085, 8.427, 1.277], [-2.085, 1.204, 1.277], [0.0, 4.816, 1.277], [2.085, 8.427, 1.277], [-6.256, 3.612, 2.112], [-4.17, 7.223, 2.112], [-2.085, 3.612, 2.112], [0.0, 7.223, 2.112], [0.0, 0.0, 2.112], [2.085, 3.612, 2.112], [4.17, 7.223, 2.112], [-6.256, 3.612, 4.666], [-4.17, 7.223, 4.666], [-2.085, 3.612, 4.666], [0.0, 7.223, 4.666], [0.0, 0.0, 4.666], [2.085, 3.612, 4.666], [4.17, 7.223, 4.666], [-8.341, 4.816, 5.5], [4.17, 4.816, 5.5], [-4.17, 4.816, 5.5], [-2.085, 8.427, 5.5], [-2.085, 1.204, 5.5], [0.0, 4.816, 5.5], [2.085, 8.427, 5.5], [-8.337, 4.869, 8.04], [2.081, 8.411, 8.046], [-2.107, 1.214, 8.049], [-4.169, 4.777, 8.045], [4.121, 4.838, 8.049], [-2.041, 8.433, 8.05], [-0.007, 4.822, 8.059], [-4.178, 7.226, 8.727], [-6.283, 3.606, 8.85], [0.009, 0.024, 8.834], [-2.084, 3.611, 8.912], [4.164, 7.231, 8.922], [0.015, 7.221, 8.934], [2.067, 3.628, 8.961], [-4.228, 7.214, 11.233], [-6.312, 3.558, 11.386], [8.303, 7.256, 11.36], [-2.13, 3.624, 11.484], [4.16, 7.237, 11.492], [0.035, 7.222, 11.512], [2.044, 3.61, 11.542], [-4.248, 4.847, 12.125], [-2.144, 8.419, 12.064], [4.194, 4.798, 12.223], [-2.082, 1.212, 12.267], [-0.052, 4.826, 12.326], [-8.351, 4.783, 12.365], [2.106, 8.442, 12.359], [-4.732, 4.757, 14.439], [-1.724, 1.111, 14.412], [-2.716, 8.787, 14.462], [4.835, 4.324, 14.485], [-7.466, 5.833, 14.532], [-9.592, 3.931, 14.584], [-0.164, 5.446, 14.603], [2.569, 9.116, 14.61], [-3.174, 2.72, 15.955], [0.445, 9.23, 16.51], [1.567, 3.833, 16.452], [-1.474, 7.221, 16.475], [1.179, 6.589, 16.674], [-0.541, 2.012, 16.525], [5.788, 7.31, 16.618], [3.733, 5.533, 16.74], [-5.695, 3.678, 16.768], [-6.159, 6.421, 16.708], [-3.541, 5.378, 16.82], [-4.091, 8.166, 16.758], [-2.052, 10.074, 16.804], [-8.34, 4.781, 16.957], [3.247, 8.234, 16.916], [-1.008, 4.581, 16.861], [-1.505, 3.095, 19.031], [-6.653, 4.888, 19.182], [2.69, 6.693, 19.125], [-2.501, 8.514, 19.056], [0.619, 4.877, 19.04], [-4.6, 6.726, 19.173], [-3.549, 1.304, 19.105], [-8.768, 3.076, 19.134], [-4.082, 3.991, 19.17], [1.089, 2.2, 19.222], [0.088, 7.604, 19.098], [5.307, 5.82, 19.103], [-1.989, 5.821, 19.116], [3.198, 3.975, 19.114], [-6.185, 2.179, 19.121], [-0.965, 0.402, 19.091], [-4.623, 2.475, 21.514], [0.576, 0.658, 21.516], [-0.451, 6.078, 21.47], [4.749, 4.284, 21.536], [-2.533, 4.27, 21.503], [2.67, 2.466, 21.537], [1.627, 7.897, 21.506], [6.836, 6.077, 21.505], [-7.237, 3.376, 21.527], [-2.024, 1.57, 21.505], [-3.062, 6.988, 21.51], [2.148, 5.178, 21.475], [-5.14, 5.188, 21.55], [0.066, 3.378, 21.478], [-0.986, 8.787, 21.484], [4.23, 6.98, 21.506]]}}], "notes_on_the_results": {"notes": ["the search could add or remove atoms at the chemical potentials given, as if from a reservoir, and the interface energy includes what that gained; had the two crystals been their only source, with pure elements left over, the same cells would give 0.76 J/m², or less if those elements reacted in turn", "the calculated gap is 0.2 to 0.4 eV narrower than the measured one"]}, "run_times": ["structure search with the learned potential PET-MAD (200 atoms): 1,260 s on 16 vCPUs (AMD EPYC).", "r²SCAN relaxation in our DFT code (200 atoms): 268 s on 60 vCPUs (Intel Xeon).", "r²SCAN single point in our DFT code (200 atoms): 2,323 s on 60 vCPUs (Intel Xeon)."]}